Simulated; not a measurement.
{"formula": "LaNiAl4", "space_group": "Cmcm", "property": "relaxed structure and formation energy", "method": {"name": "r²SCAN", "program": "dft", "known_error": "On alloys and other crystals with few anions or none in our tests, it missed measured formation enthalpies by 0.05 eV per atom and volumes by 1.5% on average. Its competing phases and elements may have used any of our builds. Put on one zero, their energies agreed within 0.13 meV per atom in nine of ten, but about one magnetic run in fifty ended in another state."}, "notes": ["A learned potential took the relaxation's first steps, and DFT finished it. No distortion of lower symmetry was looked for, except any that an order of spins or orbitals brings, so the crystal may be unstable against one.", "The hull is built from a list of measured and predicted phases of these elements, in the same method. Most of those were relaxed by a learned potential and then loosely by DFT, which in a few left the potential's cell as it was.", "In our tests the cohesive energies of 22 transition metals missed by 0.4 eV per atom on average, and a compound carries its elements' errors in proportion.", "The states at the Fermi level are averaged over about 0.1 eV.", "A label such as Al1 counts that element's sites, in the structure's order.", "The formation energy is relative to double hcp La, ferromagnetic fcc Ni and fcc Al."], "structure": {"cell": {"a": 4.145, "b": 15.921, "c": 6.676}, "sites": [["La", "4c", 0, 0.3857, 0.25], ["Ni", "4c", 0, 0.7255, 0.25], ["Al", "4a", 0, 0, 0], ["Al", "4c", 0, 0.5809, 0.25], ["Al", "8f", 0, 0.1932, 0.0555]], "relaxed_in": "r²SCAN", "before_relaxation": {"source": "a calculated one from the Alexandria database", "space_group": "Cmcm", "cell": {"a": 4.163, "b": 15.932, "c": 6.714}, "sites": [["La", "4c", 0, 0.3854, 0.25], ["Ni", "4c", 0, 0.7257, 0.25], ["Al", "4a", 0, 0, 0], ["Al", "4c", 0, 0.5795, 0.25], ["Al", "8f", 0, 0.1919, 0.0553]]}}, "values": {"formation_energy_eV_per_atom": -0.551, "energy_above_hull_meV_per_atom": 33, "cohesive_energy_eV_per_atom": 4.38, "band_gap_eV": 0.0, "states_at_fermi_level_per_eV_per_atom": 0.33, "unenhanced_sommerfeld_coefficient_mJ_per_K2_per_mol_of_atoms": 0.78, "density_g_per_cm3": 4.61, "volume_Å3_per_atom": 18.36, "magnetic_order": "none", "dimensions_of_bonding": 3, "is_polar": false, "nearest_neighbours_Å": {"Ni–Al": 2.3, "Al–Al": 2.6, "La–Al": 3.11}, "neighbours": {"La": "13 Al at 3.11 to 3.38 Å and 2 Ni at 3.29 Å", "Ni": "7 Al (1 at 2.30, 2 at 2.42 and 4 at 2.50 Å) and 2 La at 3.29 Å", "Al1": "6 Al (4 at 2.96 and 2 at 3.10 Å) and 4 La at 3.22 Å", "Al2": "1 Ni at 2.30 Å, 8 Al (4 at 2.96 and 4 at 3.03 Å) and 3 La (1 at 3.11 and 2 at 3.38 Å) [distorted cuboctahedron]", "Al3": "3 Ni (1 at 2.42 and 2 at 2.50 Å), 6 Al at 2.60 to 3.10 Å and 3 La (2 at 3.17 and 1 at 3.33 Å)"}, "lowest_mixture_of_other_formulas": [{"formula": "LaNi2Al5", "space_group": "Immm", "share_of_atoms": 0.667, "formation_energy_eV_per_atom": -0.636, "structure_is_from": "the Materials Project"}, {"formula": "LaAl3", "space_group": "P6_3/mmc", "share_of_atoms": 0.333, "formation_energy_eV_per_atom": -0.481, "structure_is_from": "the Materials Project"}], "energy_above_that_mixture_meV_per_atom": 33}, "notes_on_the_results": {"notes": ["Learned potentials relaxed some other structures of this formula and put them higher, and DFT didn't calculate them, so one may still be lower. The nearest is in space group Pmma, and is estimated to lie about 40 meV per atom higher.", "The relaxed crystal is itself among the listed phases, one built by analogy with a form of PrNiAl₄.", "No lower state came from starting with parallel or opposed spins."]}, "run_times": {"relaxation_and_ground_state": ["The learned potential PET-OMat, first guess at the structure, which DFT may not use (12 atoms): 12 s on 4 vCPUs (AMD EPYC).", "r²SCAN single point, 9 runs (12 atoms): from 10 s (200 k-points, light settings) to 29 s (162 k-points, spin-polarised, light settings) on 4 vCPUs (AMD EPYC), summing to 2.6 min.", "r²SCAN single point, 4 runs (24 atoms, spin-polarised, light settings): from 11 s (100 k-points) to 18 s (96 k-points) on 16 vCPUs (AMD EPYC), summing to 56 s.", "r²SCAN relaxation, 2 runs (12 atoms): 10 s (162 k-points, 5 steps) and 15 s (384 k-points, 4 steps) on 16 vCPUs (AMD EPYC).", "r²SCAN single point with band energies (12 atoms, 240 k-points, bands at 217 k-points): 11 s on 16 vCPUs (AMD EPYC).", "Together these used 36 vCPU-minutes."]}}